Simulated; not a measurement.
{"formula": "Mn5Fe3", "space_group": "Cmmm", "property": "relaxed structure and formation energy", "method": {"name": "r²SCAN", "program": "dft", "known_error": "On magnetic metals in our tests, it missed measured formation enthalpies by 0.08 eV per atom and volumes by 2% on average. Its competing phases and elements may have used one too. Put on one zero, their energies agreed within 0.13 meV per atom in nine of ten, but about one magnetic run in fifty ended in another state."}, "notes": ["A learned potential took the relaxation's first steps, and DFT finished it. No distortion of lower symmetry was looked for, except any that an order of spins or orbitals brings, so the crystal may be unstable against one.", "The hull is built from a list of measured and predicted phases of these elements, in the same method. Most of those were relaxed by a learned potential and then loosely by DFT, which in a few left the potential's cell as it was.", "In our tests the cohesive energies of 22 transition metals missed by 0.4 eV per atom on average, and a compound carries its elements' errors in proportion.", "The states at the Fermi level are averaged over about 0.1 eV.", "A label such as Mn1 counts that element's sites, in the structure's order.", "The formation energy is relative to antiferromagnetic δ-Mn (lower in r²SCAN than its usual form) and ferromagnetic bcc Fe.", "Our list of phases has no other structure of this formula, so none was compared.", "r²SCAN puts the magnetic metals Cr, Fe and Co too low in energy beside many of their compounds, so one that has been made can seem unstable, most of all where that element is among its competing phases. In our tests, the formation energies of CoSb, Co₂P, Zr₂Co, HfCo₂, FeGe, FeSi and Cr₃Si lay about 0.1 to 0.2 eV per atom above measured ones, but those of Pt's alloys with Cr or Fe (CrPt₃, FePt, FePt₃ and Fe₃Pt) lay about as far below.", "r²SCAN can give a metal moments that are too large, or that the real one lacks, and can choose the wrong order.", "r²SCAN's large moments on Mn made several metals' volumes over 5% too large in our tests."], "structure": {"cell": {"a": 7.511, "b": 7.818, "c": 3.449}, "sites": [["Mn", "2a", 0, 0, 0], ["Mn", "4e", 0.25, 0.25, 0], ["Mn", "4j", 0, 0.2441, 0.5], ["Fe", "2b", 0.5, 0, 0], ["Fe", "4h", 0.2629, 0, 0.5]], "relaxed_in": "r²SCAN", "before_relaxation": {"source": "a calculated one from the Alexandria database", "space_group": "Cmmm", "cell": {"a": 7.069, "b": 7.074, "c": 3.535}, "sites": [["Mn", "2a", 0, 0, 0], ["Mn", "4e", 0.25, 0.25, 0], ["Mn", "4j", 0, 0.2495, 0.5], ["Fe", "2b", 0.5, 0, 0], ["Fe", "4h", 0.2541, 0, 0.5]]}}, "values": {"formation_energy_eV_per_atom": 0.071, "energy_above_hull_meV_per_atom": 71, "cohesive_energy_eV_per_atom": 3.7, "band_gap_eV": 0.0, "states_at_fermi_level_per_eV_per_atom": 0.54, "unenhanced_sommerfeld_coefficient_mJ_per_K2_per_mol_of_atoms": 1.28, "density_g_per_cm3": 7.25, "volume_Å3_per_atom": 12.66, "magnetic_order": "ferrimagnetic", "kind_of_order_is_decided_in_this_method": true, "net_moment_μB_per_formula_unit": 8.84, "dimensions_of_bonding": 3, "is_polar": false, "nearest_neighbours_Å": {"Fe–Fe": 2.48, "Mn–Mn": 2.55}, "neighbours": {"Mn1": "8 Mn (4 at 2.57 and 4 at 2.71 Å) and 4 Fe at 2.62 Å [cuboctahedron]", "Mn2": "6 Mn (4 at 2.55 and 2 at 2.71 Å) and 6 Fe (4 at 2.61 and 2 at 2.71 Å) [cuboctahedron]", "Mn3": "6 Mn (4 at 2.55 and 2 at 2.57 Å) and 6 Fe (2 at 2.64, 2 at 2.68 and 2 at 2.75 Å) [cuboctahedron]", "Fe1": "4 Fe at 2.48 Å and 8 Mn (4 at 2.64 and 4 at 2.71 Å) [cuboctahedron]", "Fe2": "2 Fe at 2.48 Å and 10 Mn at 2.61 to 2.75 Å [cuboctahedron]"}, "lowest_mixture_of_other_formulas": [{"formula": "Mn", "share_of_atoms": 0.625}, {"formula": "Fe", "share_of_atoms": 0.375}], "energy_above_that_mixture_meV_per_atom": 71}, "run_times": {"relaxation_and_ground_state": ["The learned potential PET-OMat, first guess at the structure, which DFT may not use (8 atoms): 12 s on 4 vCPUs (Intel Xeon).", "r²SCAN single point, 34 runs (8 atoms, spin-polarised): from 11 s (120 k-points) to 48 s (448 k-points, light settings) on 4 vCPUs (AMD EPYC), summing to 12 min.", "r²SCAN single point, 39 runs (spin-polarised): from 10 s (8 atoms, 448 k-points, light settings) to 38 s (16 atoms, 500 k-points) on 16 vCPUs, summing to 12 min.", "r²SCAN relaxation (8 atoms, 448 k-points, spin-polarised, 13 steps): 4.3 min on 16 vCPUs (AMD EPYC).", "r²SCAN relaxation, 13 runs (spin-polarised): from 11 s (8 atoms, 350 k-points, 5 steps) to 83 s (16 atoms, 192 k-points, 12 steps) on 16 vCPUs, summing to 6.8 min.", "r²SCAN single point, 3 runs (8 atoms, spin-polarised, light settings): from 44 s to 48 s (both of those: 448 k-points) on 4 vCPUs (AMD EPYC), summing to 2.3 min.", "r²SCAN single point, 5 runs (8 atoms, spin-polarised, light settings): from 64 s (432 k-points) to 1.8 min (512 k-points) on 16 vCPUs (AMD EPYC), summing to 6.6 min.", "r²SCAN single point, with its SCF unconverged, 5 runs (8 atoms, spin-polarised, light settings): from 3.2 min (432 k-points) to 4.2 min (512 k-points) on 4 vCPUs (AMD EPYC), summing to 19 min.", "r²SCAN single point with band energies (8 atoms, 900 k-points, bands at 326 k-points, spin-polarised): 19 s on 16 vCPUs (AMD EPYC).", "Together these used 10 vCPU-hours."]}}